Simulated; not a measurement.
{"formula": "TlAgSO4", "space_group": "P6_3", "property": "spin–orbit splittings at the band edges", "method": {"name": "r²SCAN with spin–orbit coupling", "program": "dft", "known_error": "In our tests on 11 semiconductors with no atom heavier than tellurium, r²SCAN's split-off energies were typically 5% under the measured ones (in Carrier and Wei, arXiv:cond-mat/0403409), while its gaps are usually too narrow, and its spin splittings have had only one test against measurement (Sakano et al., arXiv:1205.3005)."}, "notes": ["The bands, and so the gap, were made self-consistent with spin–orbit coupling, with no atom moved.", "Coordinates of k are in the reciprocal axes of the conventional cell.", "The remaining notes are on the crystal's structure and ground state.", "r²SCAN puts Cu's and Ag's filled d levels too high, so such a compound's gap is typically 0.8 to 1.5 eV too narrow, and can close.", "With spin–orbit coupling a gap in r²SCAN is usually too narrow, so it needn't be nearer the real one than the gap without."], "values": {"r²SCAN_gap_without_the_coupling_eV": 3.53, "r²SCAN_gap_with_the_coupling_eV": 3.35, "valence_top_at": "near k = (0.08, 0.46, 0)", "conduction_bottom_at": "M", "valence_spin_splitting_meV": 4, "conduction_spin_splitting_meV": 0, "conduction_spin_splitting_coefficient_α_eV_Å": 0.06}, "structure": {"cell": {"a": 5.496, "c": 9.137}, "sites": [["Tl", "2a", 0, 0, 0], ["Ag", "2b", "1/3", "2/3", 0.2276], ["S", "2b", "1/3", "2/3", 0.7982], ["O", "2b", "1/3", "2/3", 0.9596], ["O", "6c", 0.1098, 0.7213, 0.743]], "relaxed_in": "r²SCAN", "starting_structure": "a calculated one, made by putting other elements into a structure from the Materials Project or the Crystallography Open Database and relaxing it with the learned potential PET-OMat"}, "ground_state": {"method": "r²SCAN", "program": "dft", "energy_above_hull_meV_per_atom": 19, "magnetic_order": "none"}, "notes_on_the_results": {"notes": ["Without the coupling, neither edge is a threefold level that lies clear of the other bands, so no split-off energy is given.", "Spins at the valence edge: the band's two branches lie 4.2 meV apart. The edge lies 0.095 Å⁻¹ from M, where time reversal makes them meet, and 11 meV higher than the band there. That is more than the splitting, so the edge has been moved by something else, and no linear coefficient describes it. Close to M the band's branches part by 2αk, with α of 0.23 eV Å roughly along [0 1 0] and next to nothing across it, which doesn't count as the edge's.", "Spins at the conduction edge: the band's two branches lie within 1 meV of each other. Near M they part by 2αk, with a linear coefficient α of 0.06 eV Å along [0 0 1], under 0.05 roughly along [1 1 0], and next to nothing at right angles to both. The spins point towards the point or away from it, in a radial pattern. Their component along any one axis makes up at most 83% of their squared length, with each direction of k weighted by its splitting squared. Rashba's pattern makes up 10% of the spins' squared length, with the same weights."]}, "run_times": {"this_property": ["r²SCAN+SOC single point with band energies (14 atoms, 75 k-points, with a search for the band edges over many further k-points): 69 s on 16 vCPUs (Intel Xeon)."]}}